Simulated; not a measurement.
{"series": "Ions by the loss of Cl from SFₙCl, in the gas", "what_changes": "the number of F ligands, n", "about": "These values are gathered from the members' own records, and the series may have further members that aren't given here. A pair of members is compared in the methods that have both. The methods disagree on it if two put it in opposite orders, each by more than any stated margin, and it's otherwise too close to tell if one is within that margin. Signs are counted likewise. A percentage is null where the mean size is within the margin. Agreement between methods doesn't show that they're right.", "quantities": [{"quantity": "the threshold at 0 K of dissociative attachment, with the electron on what is lost, in eV", "methods_and_checks": ["A threshold is the least energy that an electron has to bring for the parts at rest, with no barrier or resonance calculated, and a negative one means that the step gives out energy. Single points in PySCF, in a triple-zeta basis with diffuse functions (quadruple zeta for CCSD(T)), on ωB97X-D3(BJ) structures, with a shared spin–orbit shift and, unless the value is vertical, zero-point energy. A member may never have been made. Each ion has the lowest form that any start reached. Other isomers weren't searched for, and may lie lower. Thresholds of attachment aren't checked against measurements."], "members": [{"member": "e⁻ + SCl → S + Cl⁻", "ωB97M-V": -0.57, "PBE0-D3(BJ)": -0.48, "r²SCAN-D4": -0.49, "B2GP-PLYP-D3(BJ)": -0.72, "CCSD(T)": -0.72}, {"member": "e⁻ + SFCl → SF + Cl⁻", "ωB97M-V": -0.73, "PBE0-D3(BJ)": -0.68, "r²SCAN-D4": -0.71, "B2GP-PLYP-D3(BJ)": -0.84, "CCSD(T)": -0.79}, {"member": "e⁻ + SF2Cl → SF2 + Cl⁻", "ωB97M-V": -2.52, "PBE0-D3(BJ)": -2.17, "r²SCAN-D4": -1.99, "B2GP-PLYP-D3(BJ)": -2.46, "CCSD(T)": -2.57}, {"member": "e⁻ + SF3Cl → SF3 + Cl⁻", "ωB97M-V": -1.18, "PBE0-D3(BJ)": -1.17, "r²SCAN-D4": -1.2, "B2GP-PLYP-D3(BJ)": -1.27, "CCSD(T)": -1.15}, {"member": "e⁻ + SF4Cl → SF4 + Cl⁻", "ωB97M-V": -3.42, "PBE0-D3(BJ)": -3.1, "r²SCAN-D4": -2.98, "B2GP-PLYP-D3(BJ)": -3.36, "CCSD(T)": -3.41}, {"member": "e⁻ + SF5Cl → SF5 + Cl⁻", "ωB97M-V": -1.08, "PBE0-D3(BJ)": -1.14, "r²SCAN-D4": -1.24, "B2GP-PLYP-D3(BJ)": -1.17, "CCSD(T)": -1.0}], "agreement": {"margin": 0.05, "all methods": {"on_each_member's_sign": {"agree": 6, "disagree": 0}, "on_each_pair's_order": {"agree": 14, "disagree": 0, "too_close_to_tell": 1}}, "PBE0-D3(BJ) against ωB97M-V": {"on_each_member's_sign": {"agree": 6, "disagree": 0}, "on_each_pair's_order": {"agree": 14, "disagree": 0, "too_close_to_tell": 1}, "mean_difference": 0.127, "mean_absolute_difference_as_percent_of_the_mean_size": 9.3, "mean_absolute_difference_in_changes_between_members_as_percent_of_their_mean_size": 15.3}, "r²SCAN-D4 against ωB97M-V": {"on_each_member's_sign": {"agree": 6, "disagree": 0}, "on_each_pair's_order": {"agree": 14, "disagree": 0, "too_close_to_tell": 1}, "mean_difference": 0.148, "mean_absolute_difference_as_percent_of_the_mean_size": 13.2, "mean_absolute_difference_in_changes_between_members_as_percent_of_their_mean_size": 24.8}, "B2GP-PLYP-D3(BJ) against ωB97M-V": {"on_each_member's_sign": {"agree": 6, "disagree": 0}, "on_each_pair's_order": {"agree": 15, "disagree": 0}, "mean_difference": -0.0533, "mean_absolute_difference_as_percent_of_the_mean_size": 5.9, "mean_absolute_difference_in_changes_between_members_as_percent_of_their_mean_size": 7.9}, "CCSD(T) against ωB97M-V": {"on_each_member's_sign": {"agree": 6, "disagree": 0}, "on_each_pair's_order": {"agree": 15, "disagree": 0}, "mean_difference": -0.0233, "mean_absolute_difference_as_percent_of_the_mean_size": 4.0, "mean_absolute_difference_in_changes_between_members_as_percent_of_their_mean_size": 7.5}}}, {"quantity": "the threshold at 0 K of dissociative ionisation, in eV", "methods_and_checks": ["A threshold is the least energy that an electron has to bring for the parts at rest, with no barrier or resonance calculated, and a negative one means that the step gives out energy. Single points in PySCF, in a triple-zeta basis with diffuse functions (quadruple zeta for CCSD(T)), on ωB97X-D3(BJ) structures, with a shared spin–orbit shift and, unless the value is vertical, zero-point energy. A member may never have been made. Each ion has the lowest form that any start reached. Other isomers weren't searched for, and may lie lower. The check that follows covers only the members that are marked as within it. On 16 measured thresholds of dissociative ionisation (of halomethanes, three hydrides and three carbonyls), ωB97M-V is off by a mean of 0.25 eV (2.1%), which passes the limit of 3% that was set beforehand, as do its trends."], "members": [{"member": "e⁻ + SCl → S⁺ + Cl + 2 e⁻", "ωB97M-V": 13.39, "PBE0-D3(BJ)": 13.44, "r²SCAN-D4": 13.45, "B2GP-PLYP-D3(BJ)": 13.05, "CCSD(T)": 13.05}, {"member": "e⁻ + SFCl → SF⁺ + Cl + 2 e⁻", "ωB97M-V": 13.0, "PBE0-D3(BJ)": 12.93, "r²SCAN-D4": 12.88, "B2GP-PLYP-D3(BJ)": 12.73, "CCSD(T)": 12.85}, {"member": "e⁻ + SF2Cl → SF2⁺ + Cl + 2 e⁻", "ωB97M-V": 11.05, "PBE0-D3(BJ)": 11.23, "r²SCAN-D4": 11.36, "B2GP-PLYP-D3(BJ)": 10.98, "CCSD(T)": 10.98}, {"member": "e⁻ + SF3Cl → SF3⁺ + Cl + 2 e⁻", "ωB97M-V": 10.67, "PBE0-D3(BJ)": 10.79, "r²SCAN-D4": 10.88, "B2GP-PLYP-D3(BJ)": 10.6, "CCSD(T)": 10.59}, {"member": "e⁻ + SF4Cl → SF4⁺ + Cl + 2 e⁻", "ωB97M-V": 11.9, "PBE0-D3(BJ)": 11.97, "r²SCAN-D4": 12.03, "B2GP-PLYP-D3(BJ)": 11.86, "CCSD(T)": 11.89}, {"member": "e⁻ + SF5Cl → SF5⁺ + Cl + 2 e⁻", "ωB97M-V": 12.11, "PBE0-D3(BJ)": 12.12, "r²SCAN-D4": 12.17, "B2GP-PLYP-D3(BJ)": 12.04, "CCSD(T)": 12.07}], "agreement": {"margin": 0.05, "all methods": {"on_each_member's_sign": {"agree": 6, "disagree": 0}, "on_each_pair's_order": {"agree": 15, "disagree": 0}}, "PBE0-D3(BJ) against ωB97M-V": {"on_each_member's_sign": {"agree": 6, "disagree": 0}, "on_each_pair's_order": {"agree": 15, "disagree": 0}, "mean_difference": 0.06, "mean_absolute_difference_as_percent_of_the_mean_size": 0.7, "mean_absolute_difference_in_changes_between_members_as_percent_of_their_mean_size": 8.1}, "r²SCAN-D4 against ωB97M-V": {"on_each_member's_sign": {"agree": 6, "disagree": 0}, "on_each_pair's_order": {"agree": 15, "disagree": 0}, "mean_difference": 0.108, "mean_absolute_difference_as_percent_of_the_mean_size": 1.2, "mean_absolute_difference_in_changes_between_members_as_percent_of_their_mean_size": 13.6}, "B2GP-PLYP-D3(BJ) against ωB97M-V": {"on_each_member's_sign": {"agree": 6, "disagree": 0}, "on_each_pair's_order": {"agree": 15, "disagree": 0}, "mean_difference": -0.143, "mean_absolute_difference_as_percent_of_the_mean_size": 1.2, "mean_absolute_difference_in_changes_between_members_as_percent_of_their_mean_size": 10.7}, "CCSD(T) against ωB97M-V": {"on_each_member's_sign": {"agree": 6, "disagree": 0}, "on_each_pair's_order": {"agree": 15, "disagree": 0}, "mean_difference": -0.115, "mean_absolute_difference_as_percent_of_the_mean_size": 1.0, "mean_absolute_difference_in_changes_between_members_as_percent_of_their_mean_size": 10.1}}}, {"quantity": "the threshold at 0 K of dissociative attachment, with the electron on what remains, in eV", "methods_and_checks": ["A threshold is the least energy that an electron has to bring for the parts at rest, with no barrier or resonance calculated, and a negative one means that the step gives out energy. Single points in PySCF, in a triple-zeta basis with diffuse functions (quadruple zeta for CCSD(T)), on ωB97X-D3(BJ) structures, with a shared spin–orbit shift and, unless the value is vertical, zero-point energy. A member may never have been made. Each ion has the lowest form that any start reached. Other isomers weren't searched for, and may lie lower. Thresholds of attachment aren't checked against measurements."], "members": [{"member": "e⁻ + SCl → S⁻ + Cl", "ωB97M-V": 0.88, "PBE0-D3(BJ)": 0.97, "r²SCAN-D4": 0.95, "B2GP-PLYP-D3(BJ)": 0.79, "CCSD(T)": 0.77}, {"member": "e⁻ + SFCl → SF⁻ + Cl", "ωB97M-V": 0.61, "PBE0-D3(BJ)": 0.71, "r²SCAN-D4": 0.73, "B2GP-PLYP-D3(BJ)": 0.51, "CCSD(T)": 0.5}, {"member": "e⁻ + SF2Cl → SF2⁻ + Cl", "ωB97M-V": -0.37, "PBE0-D3(BJ)": -0.23, "r²SCAN-D4": -0.12, "B2GP-PLYP-D3(BJ)": -0.54, "CCSD(T)": -0.51}, {"member": "e⁻ + SF3Cl → SF3⁻ + Cl", "ωB97M-V": -0.54, "PBE0-D3(BJ)": -0.42, "r²SCAN-D4": -0.32, "B2GP-PLYP-D3(BJ)": -0.69, "CCSD(T)": -0.63}, {"member": "e⁻ + SF4Cl → SF4⁻ + Cl", "ωB97M-V": -1.33, "PBE0-D3(BJ)": -1.25, "r²SCAN-D4": -1.24, "B2GP-PLYP-D3(BJ)": -1.52, "CCSD(T)": -1.35}, {"member": "e⁻ + SF5Cl → SF5⁻ + Cl", "ωB97M-V": -1.61, "PBE0-D3(BJ)": -1.49, "r²SCAN-D4": -1.54, "B2GP-PLYP-D3(BJ)": -1.7, "CCSD(T)": -1.49}], "agreement": {"margin": 0.05, "all methods": {"on_each_member's_sign": {"agree": 6, "disagree": 0}, "on_each_pair's_order": {"agree": 15, "disagree": 0}}, "PBE0-D3(BJ) against ωB97M-V": {"on_each_member's_sign": {"agree": 6, "disagree": 0}, "on_each_pair's_order": {"agree": 15, "disagree": 0}, "mean_difference": 0.108, "mean_absolute_difference_as_percent_of_the_mean_size": 12.2, "mean_absolute_difference_in_changes_between_members_as_percent_of_their_mean_size": 2.2}, "r²SCAN-D4 against ωB97M-V": {"on_each_member's_sign": {"agree": 6, "disagree": 0}, "on_each_pair's_order": {"agree": 15, "disagree": 0}, "mean_difference": 0.137, "mean_absolute_difference_as_percent_of_the_mean_size": 15.4, "mean_absolute_difference_in_changes_between_members_as_percent_of_their_mean_size": 7.5}, "B2GP-PLYP-D3(BJ) against ωB97M-V": {"on_each_member's_sign": {"agree": 6, "disagree": 0}, "on_each_pair's_order": {"agree": 15, "disagree": 0}, "mean_difference": -0.132, "mean_absolute_difference_as_percent_of_the_mean_size": 14.8, "mean_absolute_difference_in_changes_between_members_as_percent_of_their_mean_size": 4.3}, "CCSD(T) against ωB97M-V": {"on_each_member's_sign": {"agree": 6, "disagree": 0}, "on_each_pair's_order": {"agree": 15, "disagree": 0}, "mean_difference": -0.0583, "mean_absolute_difference_as_percent_of_the_mean_size": 11.0, "mean_absolute_difference_in_changes_between_members_as_percent_of_their_mean_size": 8.6}}}]}